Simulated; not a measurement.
{"formula": "CsLaMo2O8", "space_group": "P-3m1", "property": "band gap", "method": {"name": "HSE06, without phonons or spin–orbit coupling, but for the values that name the coupling", "program": "dft"}, "values": {"band_gap_eV": 5.65, "gap_type": "indirect", "valence_top_at": "M", "conduction_bottom_at": "Γ", "least_direct_gap_eV": 5.69, "least_direct_gap_at": "Γ", "band_gap_with_spin_orbit_eV": 5.62}, "structure": {"cell": {"a": 6.15, "c": 8.357}, "sites": [["Cs", "1a", 0, 0, 0], ["La", "1b", 0, 0, 0.5], ["Mo", "2d", "1/3", "2/3", 0.2497], ["O", "2d", "1/3", "2/3", 0.0437], ["O", "6i", 0.1751, 0.8249, 0.3193]], "relaxed_in": "r²SCAN", "starting_structure": "a calculated one from the Open Quantum Materials Database"}, "ground_state": {"method": "r²SCAN", "program": "dft", "energy_above_hull_meV_per_atom": 45, "band_gap_eV": 4.61, "magnetic_order": "none"}, "notes_on_the_results": {"notes": ["The gap with spin–orbit coupling is HSE06's, less the 0.03 eV that the coupling takes from the gap in r²SCAN on this structure.", "The remaining notes are on the crystal's structure and ground state.", "The crystal lies 45 meV per atom above another structure of this formula, one from our own calculations in space group P4/nnc."], "on_the_method": {"known_error": "In our tests on 35 oxides of early transition metals to which it gave over 4 eV, HSE06's gap was always wider than the measured one, mostly an edge of absorption, by 1.0 eV on average."}}, "run_times": {"this_property": ["HSE06 single point with band energies (12 atoms, 18 k-points, bands at 2 k-points): 12 s on 16 vCPUs (AMD EPYC).", "r²SCAN+SOC single point with band energies (12 atoms, 36 k-points, with a search for the band edges over many further k-points): 8 s on 16 vCPUs (AMD EPYC).", "Together these used 5.3 vCPU-minutes.", "Of these, the runs added for a study of the band edges with spin–orbit coupling (methods run: r²SCAN+SOC) used 2.1 vCPU-minutes.", "A calculation may also rest on runs that weren't added for it."]}}